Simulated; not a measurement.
{"film": "amorphous InGaZnO₄", "defect": "two H in an oxygen vacancy", "method": "Plane-wave PAW DFT in VASP 6.6.1, with the potentials In_d, Ga_d_GW, Zn, O and H, at 450 eV, in a periodic amorphous cell of about 72 metal atoms, made self-consistent at the one k-point (¼, ¼, ¼). Each run begins with a rough one in PBEsol, which in a charged cell gives a BRMIX warning, as it starts from neutral atoms. Every run is a single point at a structure that r²SCAN relaxed in our DFT code, in a cell that a learned potential had quenched. A defect's structure is a minimum from a search about one site. It needn't be the lowest there, nor its charge the stable one. The cell has one defect for about 100 O, and a uniform background cancels any charge. Its O are matched to the perfect film's by the least movement, which also names any vacant site, and a distance from the defect is from the nearest of that site and its H. r²SCAN and LAK are meta-GGAs, and HSE06 is a screened hybrid. A quadrupole coupling, as NMR sees it, is C_Q = eQV_zz/h, where V_zz is the largest principal value in size of the electric field gradient at the nucleus, with the atoms at rest and no spin. η is that tensor's asymmetry, from 0 to 1, and near 1 the sign of C_Q means little. Q is 2.85783 for ²H, −25.58 for ¹⁷O, 772 for ¹¹⁵In, 107 for ⁷¹Ga and 122 for ⁶⁷Zn, in mb (Pyykkö, Mol. Phys. 116, 1328, 2018), the last good to 8%. The cores are frozen, so their polarisation is left out. The atoms described are any H, any hydroxyl's O, the nearest metal to any H on metal and, where electrons are trapped, the nearby metal or pair of metals whose spheres gain most s electrons in r²SCAN. Beside an H, those must also match the metals that hold the electrons in our DFT code. If that leaves no O or no metal, the most changed one is added, which is that within 4 Å whose 1s level the defect moves most, up or down. In, Ga and Zn count as bonded to O within 2.65, 2.35 and 2.5 Å, and to H within 2.45, 2.2 and 2.25, and H to O within 1.3.", "film's_making": "The film is modelled by 8 cubic, periodic and stoichiometric cells of 168 atoms, with no surface and no hydrogen of their own. A learned potential cooled each from a melt, at 10 K/ps from 1,900 to 700 K, at no pressure. r²SCAN relaxed the cells to zero pressure, though a cube keeps a shear stress of about 1 GPa, and aged them: it put a vacancy (neutral, and +2) or a proton at each O, or a hydride beside each metal atom, relaxed, undid that and relaxed again, and kept any form that was over 0.04 eV lower with no O–O or metal–metal bond. A wider search can still find lower ones. A sputtered or ALD film isn't made so, and its structure may differ.", "known_errors": "Against PySCF's r²SCAN with all electrons in 11 small molecules, the gradients at In, Ga and Zn were on average 10 to 12% too small with the usual potentials, and 2 to 4% with semicore ones, which free the next s and p shells. With either they were about 4% too small at O, and 3% too large at H. In four cells of amorphous InGaZnO₄, semicore potentials raised In's by 10%, Ga's by 9% and Zn's by 4%. No value here is corrected for that. In five defects' cells with the usual potentials, a cutoff of 600 eV or four k-points moved an element's in r²SCAN by under 1% on average. No larger cell was tried, and no second code has repeated a film.", "lab_check": "Against seven measured couplings of Zn, Ga and O in crystalline oxides and hydroxides, r²SCAN's median miss was 20%, which misses our bar of 15%, LAK's 20% and HSE06's 18%. r²SCAN's were 20 to 26% too small at three Ga, 43% at the one Zn, and up to 17% too large at three O. With semicore potentials, which we tried afterwards, its median miss was 18%. We found none at In or H, or in a film.", "series": "Quadrupole couplings: pairs of H in oxygen vacancies in amorphous InGaZnO₄", "cell": {"name": "cell 4, site 130", "atoms_with_no_defect": "In24 Ga24 Zn24 O96", "side_Å": 12.96, "film's_density_g/cm³": 5.84}, "charge": "+2", "hydrogen_is": "one H on metal and a hydroxyl", "metals_about_the_vacant_site_in_the_perfect_film": "Ga2Zn", "atoms_within_4_Å_of_the_defect_or_described_below,_by_their_numbers_in_this_cell,_xyz_in_Å": "the vacant site: -0.27 0.03 0.79; H 167: 0.00 0.00 0.00; H 168: 1.29 -2.14 -2.08; O 151: 0.51 -2.71 -2.04; Zn 70: 1.64 0.51 0.13; Ga 29: -1.41 -0.99 -0.43; O 143: 2.38 -1.39 -0.54; O 154: -2.42 -0.15 0.88; O 160: 1.65 -1.14 -4.07; In 19: 1.12 -3.05 0.15; Ga 25: -1.94 0.41 2.59; In 15: -0.52 -1.89 -3.78; In 3: 3.07 -0.27 -2.47; O 107: 1.48 1.07 -1.91; In 22: 1.19 -4.69 -2.78; O 118: 2.01 -0.15 2.12; O 159: -0.85 -2.53 0.45; O 120: -1.40 -0.51 -2.25; O 96: -0.53 1.56 3.06; Zn 59: -0.25 0.97 -2.62; O 93: 1.86 -4.75 -0.78; O 83: -1.64 2.71 0.61; Ga 47: 1.08 0.66 3.51; Ga 40: 2.96 -2.46 -4.69; O 149: 2.84 -4.14 -3.93; O 140: -0.25 -4.03 -4.28; O 133: -2.09 -1.29 3.36; Zn 57: -1.91 -2.77 2.03; O 152: 4.25 -1.38 -3.83; O 165: 2.83 2.05 0.57; Ga 42: 4.23 -1.75 -0.12; O 73: 4.51 -3.37 -0.94; In 21: -3.51 1.74 0.52; Zn 66: -0.96 3.42 2.20; O 114: -3.31 -1.86 -0.98; Ga 38: 2.74 -1.80 2.62; O 91: -3.40 1.52 2.74", "nuclei": [{"nucleus": "²H of atom 167", "is": "an H on metal", "neighbours_(and_how_many_O_each_metal_has)": "Zn at 1.72 Å (4 O), Ga at 1.77 Å (4 O); nearest O at 2.58 and 2.64 Å", "C_Q_MHz": {"r²SCAN": 0.073, "LAK": 0.075, "HSE06": 0.077}, "η": {"r²SCAN": 0.02, "LAK": 0.03, "HSE06": 0.02}}, {"nucleus": "²H of atom 168", "is": "a hydroxyl's H", "neighbours_(and_how_many_O_each_metal_has)": "nearest O at 0.971 and 2.03 Å; its O has In at 2.19 Å (6 O), In at 2.21 Å (5 O), In at 2.30 Å (5 O)", "C_Q_MHz": {"r²SCAN": 0.281, "LAK": 0.281, "HSE06": 0.283}, "η": {"r²SCAN": 0.04, "LAK": 0.04, "HSE06": 0.04}}, {"nucleus": "¹⁷O of atom 151", "is": "a hydroxyl's O", "neighbours_(and_how_many_O_each_metal_has)": "In at 2.19 Å (6 O), In at 2.21 Å (5 O), In at 2.30 Å (5 O); H at 0.971 Å", "from_the_defect_Å": 0.97, "in_the_perfect_film": "In at 2.06 Å (6 O), In at 2.07 Å (5 O), In at 2.13 Å (5 O)", "moved_from_there_Å": 0.09, "in_the_perfect_film_in_r²SCAN": {"C_Q_MHz": 4.75, "η": 0.41}, "C_Q_MHz": {"r²SCAN": -5.65, "LAK": -6.09, "HSE06": -5.57}, "η": {"r²SCAN": 0.37, "LAK": 0.31, "HSE06": 0.4}}, {"nucleus": "⁶⁷Zn of atom 70", "is": "the nearest metal to an H on metal", "neighbours": "O at 2.00, 2.12, 2.14 and 2.15 Å; H at 1.72 Å; nearest metal In at 3.07 Å", "from_the_defect_Å": 1.72, "in_the_perfect_film": "O at 1.95, 2.02, 2.13, 2.16 and 2.18 Å; nearest metal In at 3.16 Å", "moved_from_there_Å": 0.2, "in_the_perfect_film_in_r²SCAN": {"C_Q_MHz": -16.2, "η": 0.64}, "C_Q_MHz": {"r²SCAN": 17.4, "LAK": 18.0, "HSE06": 17.8}, "η": {"r²SCAN": 0.67, "LAK": 0.67, "HSE06": 0.71}}], "other_atoms_within_4_Å": {"columns": "the atom (and its neighbours), its distance from the defect in Å, C_Q in MHz in the perfect film in r²SCAN, the same here in r²SCAN, LAK and HSE06, and η here in r²SCAN", "rows": ["Ga 29 (4 O and 1 H, was 4 O) 1.77 14.6 -15.5 -15.5 -16.2 0.82", "O 143 (In2GaZn) 2.03 2.30 -2.13 -2.00 -2.31 0.99", "O 154 (InGa2, was InGa3) 2.16 2.05 -3.26 -3.13 -3.38 0.70", "O 160 (In3Ga) 2.25 1.76 1.23 1.20 1.30 0.55", "In 19 (5 O) 2.41 107 192 187 201 0.82", "Ga 25 (4 O, was 5 O) 2.49 16.6 15.5 15.4 16.0 0.49", "In 15 (6 O) 2.50 -261 124 123 130 0.59", "In 3 (6 O) 2.61 153 -132 -131 -139 0.87", "O 107 (InZn3) 2.64 -2.34 -2.91 -2.82 -3.01 0.51", "In 22 (5 O) 2.64 250 204 201 214 0.14", "O 118 (InGa2Zn) 2.65 3.16 3.22 2.98 3.35 0.55", "O 159 (InGaZn) 2.65 4.38 4.87 4.48 5.13 0.27", "O 120 (In2GaZn) 2.70 -2.89 -2.82 -2.69 -2.94 0.42", "O 96 (Ga2Zn2) 2.75 4.09 4.29 4.05 4.43 0.44", "Zn 59 (3 O) 2.81 53.4 51.9 52.9 52.5 0.29", "O 93 (In3) 2.97 4.75 5.43 5.04 5.68 0.03", "O 83 (InGaZn) 3.02 4.00 3.90 3.57 4.10 0.42", "Ga 47 (4 O) 3.10 16.3 -16.6 -16.7 -17.5 0.87", "Ga 40 (5 O) 3.12 -14.9 -12.8 -12.9 -13.2 0.45", "O 149 (In2Ga) 3.13 5.46 5.57 5.14 5.87 0.15", "O 140 (In2GaZn) 3.28 -2.86 -2.57 -2.50 -2.61 0.55", "O 133 (Ga2Zn2) 3.42 2.80 3.23 3.22 3.27 0.44", "Zn 57 (4 O) 3.48 16.7 14.9 15.3 15.2 0.35", "O 152 (In2GaZn) 3.52 2.26 2.54 2.34 2.72 0.45", "O 165 (InGaZn) 3.54 5.10 5.35 4.87 5.64 0.69", "Ga 42 (4 O) 3.55 19.8 19.6 19.7 20.2 0.21", "O 73 (In2Ga) 3.63 5.42 5.56 5.16 5.82 0.24", "In 21 (6 O) 3.68 230 209 207 219 0.67", "Zn 66 (4 O) 3.74 23.9 -23.9 -24.2 -24.5 0.82", "O 114 (InGa3, was InGa2) 3.92 2.82 -1.26 -1.16 -1.40 0.64", "Ga 38 (4 O) 3.96 -11.7 7.1 7.1 7.5 1.00", "O 91 (In2Ga) 3.98 4.40 3.99 3.73 4.21 0.01"]}, "run_times": ["r²SCAN ground state, with core levels and field gradients, in VASP, 2 runs (168 to 169 atoms): 845 to 1,881 s each on 16 vCPUs (AMD EPYC, Intel Xeon).", "LAK ground state, with core levels and field gradients, in VASP (169 atoms): 1,118 s on 16 vCPUs (AMD EPYC).", "HSE06 ground state, with core levels and field gradients, in VASP (169 atoms): 2,378 s on 16 vCPUs (AMD EPYC)."]}